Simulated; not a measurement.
{"formula": "InSe", "space_group": "C2/m", "property": "quasiparticle band gap", "method": {"name": "G₀W₀ from r²SCAN, without phonons or spin–orbit coupling, but for the values that name the coupling", "program": "dft", "known_error": "In our tests on 16 semiconductors with heavy atoms, none an oxide, G₀W₀ from r²SCAN missed the measured band gap by 0.2 eV on average without spin–orbit coupling, and by 0.13 with it."}, "notes": ["For the gap with spin–orbit coupling, each band edge is moved as the coupling moves it in r²SCAN.", "The DFT code gives the quasiparticle levels, and our own scripts extrapolate them in plane waves and k-points and interpolate them onto a denser mesh of k-points.", "Coordinates of k are in the reciprocal axes of the conventional cell."], "caution": "The crystal's structure or ground state is in some doubt; see the notes after the results.", "structure": {"cell": {"a": 11.752, "b": 4.106, "c": 4.711, "beta": 110.35}, "sites": [["In", "4i", 0.1131, 0, 0.4644], ["Se", "4i", 0.3424, 0, 0.8506]], "relaxed_in": "r²SCAN+rVV10", "starting_structure": "a calculated one from the Materials Project"}, "values": {"band_gap_eV": 1.72, "gap_type": "indirect", "valence_top_at": "near k = (0.56, 0, −0.33)", "conduction_bottom_at": "near k = (0.79, 0, −0.04)", "least_direct_gap_eV": 2.05, "least_direct_gap_at": "near k = (0.83, 0, −0.11)", "numerical_error_eV": 0.08, "quasiparticle_weight_at_valence_top": 0.77, "quasiparticle_weight_at_conduction_bottom": 0.79, "gap_between_the_same_states_in_r²SCAN_eV": 1.28, "gap_between_the_same_states_with_bare_exchange_eV": 5.7, "band_gap_with_spin_orbit_eV": 1.71, "least_direct_gap_with_spin_orbit_eV": 2.04}, "measured": ["Measured on InSe (phase not stated): band gap 1.2 eV.", "Measured on InSe (phase not stated): band gap 1.25 eV.", "Measured on InSe (rhombohedral, R3m): smallest direct gap 1.35 eV.", "Measured on InSe (hexagonal layered): smallest direct gap 1.4 eV."], "ground_state": {"method": "r²SCAN+rVV10", "program": "dft", "energy_above_hull_meV_per_atom": 14, "band_gap_eV": 1.26, "magnetic_order": "none"}, "notes_on_the_results": {"notes": ["G₀W₀ starts from r²SCAN without rVV10, whose gap on this structure is 1.28 eV.", "On 147 k-points, with the screening and the empty bands cut off at 100 eV, G₀W₀'s gap is an unconverged 1.67 eV. Extrapolating the mesh, from 72 and 147 points, changes that by 0.00 eV. Extrapolating the basis, by runs with harder PAW files and cutoffs of up to 260 eV on a coarser mesh, and by a remainder that is fitted to higher cutoffs in small cells, changes it by +0.04 eV. An edge lies between the mesh's points, where the correction is interpolated. The numerical error is about ±0.08 eV, mostly from the basis.", "Spin–orbit coupling changes r²SCAN's gap by under 0.02 eV.", "The remaining notes are on the crystal's structure and ground state.", "The crystal lies 14 meV per atom above another structure of this formula, one from the Materials Project in space group R3m."]}, "run_times": {"this_property": ["G₀W₀@r²SCAN quasiparticle energies with their ground state, 5 runs (4 atoms): from 8 s (2×2×2 k-mesh, 271 bands, 100 eV screening cutoff) to 29 s (2×2×2 k-mesh, 1,052 bands, 260 eV screening cutoff) on 4 vCPUs (AMD EPYC), summing to 81 s.", "G₀W₀@r²SCAN quasiparticle energies with their ground state (4 atoms, 147 k-points, 271 bands, 100 eV screening cutoff): 23 s on 16 vCPUs (AMD EPYC).", "r²SCAN+rVV10 single point with band energies, 2 runs (4 atoms, 100 k-points): 6 s (bands at 5 k-points) and 7 s (bands at 62 k-points) on 4 vCPUs (AMD EPYC).", "r²SCAN single point, 2 runs (4 atoms): 6 s (100 k-points) and 10 s (360 k-points) on 4 vCPUs (AMD EPYC).", "r²SCAN single point with band energies, 4 runs (4 atoms, 100 k-points): from 6 s (bands at 11 k-points) to 10 s (bands at 156 k-points) on 4 vCPUs (AMD EPYC), summing to 31 s.", "r²SCAN+SOC single point with band energies (4 atoms, 100 k-points, with a search for the band edges over many further k-points): 7 s on 16 vCPUs (AMD EPYC).", "r²SCAN single point with band energies (4 atoms, 100 k-points, bands at 4 k-points): 6 s on 4 vCPUs (AMD EPYC).", "Together these used 18 vCPU-minutes."]}}